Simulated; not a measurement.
{"formula": "RhCuAl2", "space_group": "Cmme", "property": "relaxed structure and formation energy", "method": {"name": "r²SCAN", "program": "dft", "known_error": "On alloys and other crystals with few anions or none in our tests, it missed measured formation enthalpies by 0.05 eV per atom and volumes by 1.5% on average. Its competing phases and elements may have used any of our builds. Put on one zero, their energies agreed within 0.13 meV per atom in nine of ten, but about one magnetic run in fifty ended in another state."}, "notes": ["A learned potential took the relaxation's first steps, and DFT finished it. No distortion of lower symmetry was looked for, except any that an order of spins or orbitals brings, so the crystal may be unstable against one.", "The hull is built from a list of measured and predicted phases of these elements, in the same method. Most of those were relaxed by a learned potential and then loosely by DFT, which in a few left the potential's cell as it was.", "In our tests the cohesive energies of 22 transition metals missed by 0.4 eV per atom on average, and a compound carries its elements' errors in proportion.", "The states at the Fermi level are averaged over about 0.1 eV.", "A label such as Al1 counts that element's sites, in the structure's order.", "The formation energy is relative to fcc Rh, fcc Cu and fcc Al.", "Our list of phases has no other structure of this formula, so none was compared."], "structure": {"cell": {"a": 5.076, "b": 8.07, "c": 5.146}, "sites": [["Rh", "4g", 0, 0.25, 0.3218], ["Cu", "4a", 0.25, 0, 0], ["Al", "4b", 0.25, 0, 0.5], ["Al", "4g", 0, 0.25, 0.8261]], "relaxed_in": "r²SCAN", "before_relaxation": {"source": "a calculated one, made by putting other elements into a structure from the Materials Project or the Crystallography Open Database and relaxing it with the learned potential PET-OMat", "space_group": "Cmme", "cell": {"a": 5.119, "b": 8.132, "c": 5.202}, "sites": [["Rh", "4g", 0, 0.25, 0.3205], ["Cu", "4a", 0.25, 0, 0], ["Al", "4b", 0.25, 0, 0.5], ["Al", "4g", 0, 0.25, 0.8255]]}}, "values": {"formation_energy_eV_per_atom": -0.754, "energy_above_hull_meV_per_atom": 0, "cohesive_energy_eV_per_atom": 4.88, "band_gap_eV": 0.0, "states_at_fermi_level_per_eV_per_atom": 0.08, "unenhanced_sommerfeld_coefficient_mJ_per_K2_per_mol_of_atoms": 0.19, "density_g_per_cm3": 6.95, "volume_Å3_per_atom": 13.18, "magnetic_order": "none", "dimensions_of_bonding": 3, "is_polar": false, "nearest_neighbours_Å": {"Al–Al": 2.54, "Cu–Cu": 2.54, "Cu–Al": 2.55, "Rh–Al": 2.55}, "neighbours": {"Rh": "8 Al (5 at 2.55, 1 at 2.60 and 2 at 2.65 Å), 4 Cu at 2.90 Å and 2 Rh at 3.13 Å", "Cu": "2 Cu at 2.54 Å, 6 Al (4 at 2.55 and 2 at 2.57 Å) and 4 Rh at 2.90 Å [distorted cuboctahedron]", "Al1": "6 Al (2 at 2.54 and 4 at 2.91 Å), 4 Rh at 2.55 Å and 2 Cu at 2.57 Å [distorted cuboctahedron]", "Al2": "4 Cu at 2.55 Å, 4 Rh (1 at 2.55, 1 at 2.60 and 2 at 2.65 Å) and 4 Al at 2.91 Å"}, "lowest_mixture_of_other_formulas": [{"formula": "RhCu2Al4", "space_group": "Cmmm", "share_of_atoms": 0.461, "formation_energy_eV_per_atom": -0.533, "structure_is_by_analogy": true}, {"formula": "RhAl", "space_group": "Pm-3m", "share_of_atoms": 0.368, "formation_energy_eV_per_atom": -1.167, "structure_is_from": "the Materials Project"}, {"formula": "Cu9Al4", "space_group": "P-43m", "share_of_atoms": 0.171, "formation_energy_eV_per_atom": -0.23, "structure_is_from": "the Materials Project"}], "energy_above_that_mixture_meV_per_atom": -39}, "notes_on_the_results": {"notes": ["The relaxed crystal is itself among the listed phases, one built by analogy with a form of IrCuAl₂.", "No lower state came from starting with parallel spins.", "Its electrons could fill whole bands, but these overlap the next by at least 1.05 eV."]}, "run_times": {"relaxation_and_ground_state": ["The learned potential PET-MAD, first guess at the structure, which DFT may not use (8 atoms): 11 s on 4 vCPUs (Intel Xeon).", "r²SCAN single point, 5 runs (8 atoms): from 9 s (300 k-points, light settings) to 16 s (896 k-points) on 4 vCPUs (AMD EPYC), summing to 58 s.", "r²SCAN relaxation (8 atoms, 384 k-points, 5 steps): 7 s on 16 vCPUs (AMD EPYC).", "r²SCAN single point with band energies (8 atoms, 448 k-points, bands at 332 k-points): 9 s on 16 vCPUs (AMD EPYC).", "Together these used 8.9 vCPU-minutes."]}}